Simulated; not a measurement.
{"formula": "Zr2MnPd", "space_group": "P4/mmm", "property": "vacancy", "of": {"defect": "Pd vacancy", "charge": 0}, "method": {"name": "r²SCAN supercell, relaxed in a fixed cell", "program": "dft", "known_error": "In 25 pure metals the vacancy's energy was 0.3 eV from the measured one on average and up to 1.1 eV off; no alloy or metallic compound was checked, and of magnetic compounds only two oxides, whose O vacancies were 0.3 and 0.9 eV too high."}, "notes": ["It is in a ferrimagnetic supercell of 48 atoms that repeats every 10.0 Å.", "In the compound the chemical potential of Pd is at most its element's, and wherever it is lower, the vacancy costs less by as much.", "The remaining notes are on the crystal's structure and ground state.", "r²SCAN can give a metal moments that are too large, or that the real one lacks, and can choose the wrong order."], "values": {"formation_energy_with_its_atom_put_in_its_element_eV": 2.09, "the_same_with_no_atom_moved_eV": 2.21, "element_as": "fcc Pd (space group Fm-3m, ferromagnetic in r²SCAN, unlike the real metal; the moments lower that metal by about 10 meV per Pd atom)", "change_of_net_moment_muB": 0.3}, "structure": {"cell": {"a": 3.159, "c": 7.464}, "sites": [["Zr", "2g", 0, 0, 0.2512], ["Mn", "1c", 0.5, 0.5, 0], ["Pd", "1d", 0.5, 0.5, 0.5]], "relaxed_in": "r²SCAN", "starting_structure": "a calculated one from the Alexandria database"}, "ground_state": {"method": "r²SCAN", "program": "dft", "energy_above_hull_meV_per_atom": 64, "magnetic_order": "ferrimagnetic"}, "notes_on_the_results": {"notes": ["Relaxing moves the nearest atoms: 8 Zr by 0.06 Å inwards; 4 Pd by 0.09 Å outwards.", "A learned potential (PET-OMat) gave DFT its first guess, and found no other low minimum by pushing the atoms around this vacancy."]}, "run_times": {"this_property": ["The learned potential PET-OMat, relaxations of a supercell with a vacancy (47 atoms, 1 defect position): 48 s on 16 vCPUs (AMD EPYC).", "r²SCAN relaxation in a fixed cell, 2 runs (3×3×3 k-mesh, spin-polarised): 2.7 min (48 atoms, 4 steps) and 2.7 min (47 atoms, 5 steps) on 16 vCPUs (Intel Xeon).", "r²SCAN single point, 3 runs (spin-polarised): from 39 s (4 atoms, 2,160 k-points) to 12 min (47 atoms, 180 k-points) on 16 vCPUs, summing to 14 min.", "r²SCAN single point (4 atoms, 324 k-points, spin-polarised): 23 s on 4 vCPUs (Intel Xeon).", "Together these used 5.4 vCPU-hours.", "Its runs, timed or not, include those on the perfect crystal, but not any shared ones behind its element's energy."]}}